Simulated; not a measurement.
{"capacitor": "A film of polar (Pca2₁) ZrO₂ (111), 6 cation planes thick, at the polar bulk's lattice, between Rh(111) electrodes", "model": "It's a periodic stack at 0 K, which starts as one domain with abrupt, coherent interfaces, though the search may move their outermost anions. One slab of the electrode joins the film's top to the next image's bottom, which shorts the capacitor. The cell's area is 45.7 Å², each plane has 4 of the film's cations, and the electrodes are strained onto it. Unless a change is named, the film starts stoichiometric, with each face ending in a whole plane of O, one for each outermost cation. Its polar axis is at about 55° to its normal. Polarisation is counted from the cubic fluorite's, with every O kept between its two planes of cations.", "method": "Plane-wave PAW DFT in VASP 6.6.1 at 520 eV, with 4 irreducible k-points, Gaussian smearing of 0.15 eV and no spin. For each face the learned potential PET-MAD proposed structures, from a basin-hopping search of the registry and the outermost atoms' places, at one orientation of the electrode. Where it found several low ones, they were ranked by three DFT steps each, in a film of 4 cation planes whose middle was held as in the bulk. The whole stack's atoms and its third cell vector were then relaxed in r²SCAN+rVV10, with PET-MAD proposing the steps. Every other method is a single point on that structure. A barrier is the distance from the Fermi level to the film's band edge, extrapolated to its outermost cations along the straight line of the electrostatic potential at its middle's atoms, whose slope is the field. In a polar (001) fluorite that line is fitted with a tail from each face, which falls to 31% a plane, so its field is the one that the middle would have without the faces' distortions. r²SCAN+rVV10's edges are those of a crystal that repeats the film's middle, on a Γ-centred mesh and without spin–orbit coupling. Each other method's edges are those, moved by its difference from r²SCAN+rVV10 in the bulk. r²SCAN+rVV10, PBEsol, LDA and RPBE, whose gaps are too small, are each self-consistent in the whole stack, as is TASK, whose gap is wider. The values with HSE06's edges keep r²SCAN+rVV10's potential and Fermi level in the stack. The polarisation is the Berry phase of the crystal that repeats the middle, and the displacement field adds the electrons' response to the film's field, by PBEsol's optical permittivity. A layer's offset is null where it lacks a fifth or more of the bulk's anions. A contact is a pair within 1.2 times the sum of its covalent radii, and isn't a bond where anions lie between two metals.", "known_errors": "These ideal interfaces miss our marks against measured ones, which are rough, oxidised and full of defects. Our 52 barriers with HSE06's edges are a mean of 0.6 eV (28%) off, counting three that we couldn't calculate as wholly wrong, and their changes between electrodes 0.47 eV (94%), with 71% of signs right. In GaN the Fermi level always came out too near the valence band, by up to 1.2 eV. In our own tests, HSE06 in the whole stack differed from its edges alone by a mean of 0.15 eV, and by up to 0.7 (25%). An electrode twice as thick moved two stacks' barriers by up to 0.07 eV (3%), and Quantum ESPRESSO matched VASP's PBEsol barriers to a mean of 0.01 eV (under 1%). The barriers' changes on switching also miss our mark. Eight are a mean of 0.7 eV (130%) from measured ones, which is worse than guessing no change. SrRuO₃'s screening length on BaTiO₃ is 2.1 and 3.4 times two measured ones. An electrode twice as thick moved two stacks' changes by 0.05 eV (14 and 10%). Faces of nearly the same energy can have very different barriers, and the search can miss a lower one. Between HfO₂, Hf₀.₅Zr₀.₅O₂ and ZrO₂ on one electrode, beyond the usual shift between those films, 30% of the barriers differed by over 0.25 eV (14% of their mean), and the worst by 2.5 eV, which can reverse the change on switching. So such a difference may come from the face that was found, and not from the film or electrode.", "numerical_checks": "The relaxation took 5 DFT points, and left a largest force of 0.022 eV/Å. A single point with spin ended with no moment over 0.05 µB. A finer k-mesh moves PBEsol's barriers by up to 0.008 eV (0.2% of its gap), and the voltage across the film from 0.107 to 0.100 V (by 7%).", "the_film's_bulk": {"lattice": "stress-free", "atoms_in_its_cell": 12, "that_cell's_r²SCAN+rVV10_edges_A": [5.269, 5.059, 5.081], "angles_deg": [90.0, 90.0, 90.0], "gaps_eV": {"r²SCAN+rVV10": 4.39, "PBEsol": 3.83, "LDA": 3.79, "RPBE": 3.93, "TASK": 5.1, "HSE06": 5.53}, "the_polar_phase's_r²SCAN+rVV10_polarisation_across_the_film_uC_per_cm2": 31.7, "its_PBEsol_optical_permittivity": 5.53}, "the_electrodes": {"crystal": "fcc Rh", "face": "Rh(111)", "r²SCAN+rVV10_bulk_a_b_c_A": [3.795, 3.795, 3.795], "principal_strains_to_fit_the_film_percent": [3.7, 1.0], "atomic_planes": 5, "atoms_in_its_first_plane": {"Rh": 7}}, "on_switching": {"about": "The downward state is the upward one inverted. Each polarity has its own lowest interfaces, so these include any change in their bonding or registry, which a real electrode may not follow. The effective screening length is ε₀ times the barrier's change over the displacement field's, and is negative where that bonding outweighs the imperfect screening.", "either_electrode": {"electron_barrier_with_the_polarisation_pointing_away_less_towards_it_eV": {"r²SCAN+rVV10": -0.12, "PBEsol": -0.11, "LDA": -0.1, "RPBE": -0.11, "TASK": -0.13, "the_methods_agree_in_sign": "yes", "PBEsol_on_a_finer_k-mesh": -0.1}, "r²SCAN+rVV10_effective_screening_length_A": -0.016}}, "polarised_upwards": {"outcome": "It stays polar, with 107% of the bulk's polarisation across its middle.", "between_the_outermost_cation_planes_A": 14.8, "barriers_at_the_bottom_and_top_eV": {"HSE06's edges on r²SCAN+rVV10's line-up": {"for_electrons": [2.3, 2.42], "for_holes": [3.22, 3.1]}, "r²SCAN+rVV10": {"for_electrons": [1.89, 2.01], "for_holes": [2.49, 2.37]}, "PBEsol": {"for_electrons": [1.63, 1.73], "for_holes": [2.19, 2.08]}, "LDA": {"for_electrons": [1.59, 1.69], "for_holes": [2.19, 2.08]}, "RPBE": {"for_electrons": [1.68, 1.79], "for_holes": [2.24, 2.13]}, "TASK": {"for_electrons": [2.26, 2.38], "for_holes": [2.83, 2.7]}, "PBEsol_on_a_finer_k-mesh": {"for_electrons": [1.63, 1.73], "for_holes": [2.18, 2.08]}}, "upward_field_in_the_film_MV_per_cm": {"r²SCAN+rVV10": 0.8, "PBEsol": 0.7, "LDA": 0.7, "RPBE": 0.7, "TASK": 0.9}, "r²SCAN+rVV10_in_the_middle": {"upward_polarisation_of_its_structure_at_no_field_uC_per_cm2": 33.9, "upward_displacement_field_uC_per_cm2": 34.3, "strain_across_the_film_percent": 0.0}, "r²SCAN+rVV10_cation_planes_from_the_bottom": {"height_A": [0.0, 2.98, 5.94, 8.9, 11.86, 14.8], "cations'_offset_above_their_layer's_anions_A": [0.15, 0.19, 0.18, 0.18, 0.17, 0.23], "that_offset_in_the_bulk_A": [0.17, 0.17, 0.17, 0.17, 0.17, 0.17], "states_at_the_Fermi_level_per_eV_and_cation": [0.052, 0.0029, 0.00015, 0.00021, 0.0037, 0.069], "nearest_phase_of_each_layer": ["polar upwards", "polar upwards", "polar upwards", "polar upwards", "polar upwards", "polar upwards, but distorted"], "cations'_mean_Bader_charge_e": [2.6, 2.68, 2.68, 2.68, 2.68, 2.54]}, "r²SCAN+rVV10_interfaces": {"bottom": {"outermost_cations_to_the_electrode's_first_plane_A": 2.88, "that_plane's_buckling_A": 0.15, "outermost_non-metals'_heights_beyond_those_cations_A": {"O": [0.73, 0.76, 0.85, 0.99]}, "contacts_from_the_film_to_the_electrode": [{"pair": "O–Rh", "per_nm2": 10.9, "shortest_and_mean_A": [1.97, 2.18]}, {"pair": "Zr–Rh", "per_nm2": 32.8, "shortest_and_mean_A": [2.92, 3.43]}], "Bader_charge_of_the_electrode's_nearer_half_e_per_nm2": 0.98, "outermost_non-metals'_mean_Bader_charges_e": {"O": -1.23}, "search": "PET-MAD relaxed 192 structures, and DFT tried 3. In J/m² over the chosen one they had 0.00, 0.07, 0.13 in r²SCAN+rVV10, roughly, and 0.00, 0.08, 0.10 on PET-MAD."}, "top": {"outermost_cations_to_the_electrode's_first_plane_A": 2.74, "that_plane's_buckling_A": 0.17, "outermost_non-metals'_heights_beyond_those_cations_A": {"O": [-0.25, 0.63, 0.71, 0.78]}, "contacts_from_the_film_to_the_electrode": [{"pair": "O–Rh", "per_nm2": 6.6, "shortest_and_mean_A": [2.01, 2.06]}, {"pair": "Zr–Rh", "per_nm2": 30.6, "shortest_and_mean_A": [2.87, 3.31]}], "Bader_charge_of_the_electrode's_nearer_half_e_per_nm2": -1.13, "outermost_non-metals'_mean_Bader_charges_e": {"O": -1.25}, "search": "PET-MAD relaxed 192 structures, and DFT tried 3. In J/m² over the chosen one they had 0.01, 0.00, 0.08 in r²SCAN+rVV10, roughly, and -0.01, 0.00, 0.13 on PET-MAD."}}, "r²SCAN+rVV10_structure": {"formula": "O48Zr24Rh35", "cell_A": [[-3.504, 6.256, 0.0], [-7.305, 0.0, 0.0], [2.639, 2.681, 29.033]], "only_these_atoms_are_printed": "those from 0.7 Å inside the outermost cations' planes to 3.7 Å outside", "atoms_x_y_z_A": "Rh -5.70 3.00 -2.94; Rh -7.78 4.76 -2.94; Rh -3.69 1.22 -2.92; Rh -8.38 2.05 -2.86; Rh -6.23 0.38 -2.84; Rh -3.14 3.90 -2.82; Rh -5.22 5.63 -2.80; O -7.83 4.50 -0.99; O -1.06 1.63 -0.85; O -5.62 1.08 -0.76; O -3.29 4.22 -0.73; O -5.48 5.36 -0.37; Zr -3.52 6.23 -0.10; Zr -5.20 3.20 -0.07; Zr -7.35 6.25 0.00; Zr -8.96 3.25 0.18; O -3.52 2.02 0.51; O -5.01 5.55 14.23; O -8.64 3.56 14.55; Zr -6.74 4.31 14.68; Zr -3.22 4.32 14.80; Zr -4.88 1.39 14.85; Zr -1.04 1.31 14.86; O -6.54 0.13 15.43; O -2.94 1.70 15.51; O -5.02 3.43 15.58; Rh -5.88 0.51 17.43; Rh -7.30 5.02 17.49; Rh -3.14 1.46 17.52; Rh -7.86 2.38 17.54; Rh -5.24 3.27 17.57; Rh -4.65 5.92 17.59; Rh -2.58 4.15 17.60"}}, "run_times": ["r²SCAN+rVV10 relaxation of the film's bulk crystal in VASP (12 atoms): 715 s on 32 vCPUs (AMD EPYC).", "r²SCAN+rVV10, PBEsol, LDA, RPBE, TASK band edges of the film's bulk crystal in VASP (12 atoms): 106 s on 32 vCPUs (AMD EPYC).", "HSE06 band edges of the film's bulk crystal in VASP (12 atoms): 2,530 s on 32 vCPUs (AMD EPYC).", "r²SCAN+rVV10 Berry phases and PBEsol optical permittivity of the film's bulk crystal in VASP (12 atoms): 964 s on 32 vCPUs (AMD EPYC).", "r²SCAN+rVV10 relaxation of an electrode's bulk crystal in VASP (4 atoms): 387 s on 16 vCPUs (AMD EPYC).", "search for an interface's structure with the learned potential PET-MAD, 2 runs (71 atoms): 389 to 434 s each on 32 vCPUs (AMD EPYC).", "first relaxation of a capacitor with the learned potential PET-MAD, 6 runs (83 to 107 atoms): 15 to 20 s each on 8 vCPUs (AMD EPYC).", "r²SCAN+rVV10 relaxation of a capacitor in VASP, with steps from PET-MAD, 6 runs (83 to 107 atoms): 1,119 to 1,994 s each on 32 vCPUs (AMD EPYC, Intel Xeon).", "r²SCAN+rVV10 single point of a capacitor in VASP, with Bader charges by critic2 (107 atoms): 684 s on 32 vCPUs (AMD EPYC).", "PBEsol, LDA, RPBE single points of a capacitor in VASP (107 atoms): 1,024 s on 32 vCPUs (Intel Xeon).", "PBEsol single point of a capacitor in VASP (107 atoms): 771 s on 32 vCPUs (Intel Xeon).", "r²SCAN+rVV10 single point of a capacitor with spin in VASP (107 atoms): 1,971 s on 32 vCPUs (Intel Xeon).", "TASK single point of a capacitor in VASP (107 atoms): 905 s on 32 vCPUs (AMD EPYC).", "r²SCAN+rVV10 band edges and Berry phase of a crystal that repeats the film's middle in VASP (12 atoms): 145 s on 32 vCPUs (AMD EPYC)."]}